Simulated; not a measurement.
{"formula": "K4Au7Ge2", "space_group": "R-3m", "property": "orbital make-up of the electronic states", "method": {"name": "r²SCAN, with Löwdin's projections of the states", "program": "our DFT code", "known_error": "In our tests on 61 crystals, our DFT code and VASP agreed within 0.05 eV on a centre and 1 point on a share nine times in ten, but another choice of orbitals often changes a share by 10 to 60% of itself, and typically moves a centre by 0.1 eV, or by 0.3 for an early metal's d and 0.7 for a metal's p."}, "notes": ["Our DFT code projects the states on free atoms' orbitals, made orthogonal by Löwdin's method, and our own script averages over energy, so counts and shares are approximate.", "A shell's centre is the mean energy of the middle 80% of its filled states, over all its element's atoms, and its marks are the means around their 10% and 90% points. Its count includes its share of the bonds, so a formally empty shell has one too.", "Energies are from the Fermi level, and states are counted down to −12 eV, or −17 for K 3p, Ge 4s and Ge 4p. A shell may have gaps between its marks, so its centre is a mean and needn't be a level. Weight in a distant band can pull a mark far out, and the centre too.", "Densities of states are of both spins, and are converged to about 5%, except beside narrow peaks and in dips. Those at the Fermi level are averaged over about 0.1 eV, so beside a steep edge they take in its tail.", "The empty d shell of K isn't projected on, though those of Ca, Sr and Ba are. So the other atoms' figures take in part of that weight, and can read up to about a fifth higher than they would beside one of those three.", "These states are calculated without spin–orbit coupling, which would split Au 5d."], "caution": "Some of these results are doubtful; see the notes after them.", "values": {"filled_shells": {"K 3p": {"electrons_per_atom": 6.0, "centre_eV": -15.45, "lower_mark_eV": -15.6, "upper_mark_eV": -15.3}, "Au 5d": {"electrons_per_atom": 9.8, "centre_eV": -4.56, "lower_mark_eV": -6.0, "upper_mark_eV": -3.3}, "Ge 4s": {"electrons_per_atom": 1.5, "centre_eV": -9.11, "lower_mark_eV": -10.7, "upper_mark_eV": -3.3}, "Ge 4p": {"electrons_per_atom": 3.2, "centre_eV": -3.27, "lower_mark_eV": -6.7, "upper_mark_eV": -0.8}}, "states_at_the_fermi_level_per_eV_per_atom": 0.23, "mean_states_per_eV_per_atom_in_ranges_from_the_fermi_level": {"−1.5 to 0 eV": 0.16, "−0.3 to 0 eV": 0.24, "0 to 0.3 eV": 0.24, "0 to 1.5 eV": 0.33}, "shares_at_the_fermi_level_percent": {"Ge 4p": 20, "Au 5d": 11, "Ge 4s": 7, "the rest": 62}, "states_at_the_fermi_level_per_eV_per_atom_of_its_element": {"Au 5d": 0.05, "Ge 4s": 0.1, "Ge 4p": 0.3}}, "structure": {"cell": {"a": 6.511, "c": 28.017}, "sites": [["K", "6c", 0, 0, 0.1894], ["K", "6c", 0, 0, 0.3171], ["Au", "3a", 0, 0, 0], ["Au", "18h", 0.1426, 0.8574, 0.0804], ["Ge", "6c", 0, 0, 0.455]], "relaxed_in": "r²SCAN", "starting_structure": "a measured one from the Crystallography Open Database"}, "ground_state": {"method": "r²SCAN", "program": "our DFT code", "energy_above_hull_meV_per_atom": 0, "magnetic_order": "none"}, "notes_on_the_results": {"notes": ["Within 1.5 eV of the Fermi level the density of states, per eV and atom and averaged over about 0.1 eV, is highest (0.39) at +0.60 eV. Within 1.5 eV of the Fermi level it is lowest (0.11) at −0.40 eV.", "The rest of the states lies in shells that aren't named, such as most elements' outer s, or in no orbital, as between the atoms. At the Fermi level it is so large that the named shells are a poor description. Most metals' empty p shells aren't projected on, so their neighbours' counts and shares take in part of that weight."]}, "run_times": {"this_property": ["Our DFT code, r²SCAN single point with density of states (13 atoms, 7×7×7 k-mesh, 12×12×12 k-mesh for the density of states): 49 s on 16 vCPUs (AMD EPYC)."]}}